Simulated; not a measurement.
{"formula": "CuBr", "space_group": "F-43m", "property": "the thermal expansion, the Grüneisen parameter, and the volume and bulk modulus when warm", "method": {"name": "quasi-harmonic phonons, starting from the crystal as relaxed in r²SCAN", "program": "The DFT code; the learned potential PET-OMAD; the learned potential PET-MAD; the learned potential PET-OMat", "settings": {"functional": "r2SCAN", "axes": false}, "run_in": "r²SCAN", "by_quantity": ["bulk modulus: r²SCAN, Reuss's bound at 300 K", "Grüneisen parameter, linear thermal expansion: r²SCAN, quasi-harmonic to first order, at 300 K", "heat capacity: r²SCAN, quasi-harmonic to first order, at constant pressure, with the electrons' part, if any, at 300 K", "mean linear thermal expansion: r²SCAN, quasi-harmonic to first order"], "in_general": "Phonons at a few wavevectors are calculated with the crystal pulled and pushed, after relaxing it in the chosen functional. Grüneisen's relation gives the expansion, at the volume of 0 K. Further anharmonicity and magnetic disorder are left out. For 50 simple crystals at 300 K, PBEsol and r²SCAN were typically 5–10% off measurement, and one time in ten a quarter off (Adachi, 2009; Corruccini and Gniewek, 1961; others). The DFT code gives the forces and stresses. Our own scripts take the compliance and the phonons by finite differences, and sum over the modes. Learned potentials, on structures that they relaxed, usually guide the choice of wavevectors and swelling.", "caveats": ["Learned potentials only chose its wavevectors and screened its stability.", "Here the full approximation takes each frequency as a straight line in the strain. In our test on seven cubic crystals, a fifth to a third of its rise over the first-order value came from that simplification.", "This first-order formula was chosen here over the full quasi-harmonic one because it matched measured expansions better, and this crystal may have been among those compared."]}, "caution": "Some of these results are doubtful; see the notes after them.", "values": {"mean_linear_thermal_expansion_at_300_K_by_r²SCAN_in_10⁻⁶/K": 13.5, "mean_linear_thermal_expansion_from_300_to_1000_K_by_r²SCAN_in_10⁻⁶/K": 14.0, "mean_Grüneisen_parameter_at_300_K_by_r²SCAN": 1.1, "thermal_pressure_coefficient_at_300_K_by_r²SCAN_in_MPa/K": 1.96, "Reuss_bulk_modulus_at_300_K_by_r²SCAN_in_GPa": "46.7 (and 49.6 at 0 K without vibrations)", "heat_capacity_at_constant_pressure_at_300_K_by_r²SCAN_in_J/(K·mol_of_atoms)": 24.6, "volume_at_300_K_with_vibrations_by_r²SCAN_in_Å³_per_atom": "22.92 (and 22.61 without them)", "mean_linear_thermal_expansion_at_300_K_in_the_full_quasi-harmonic_approximation_by_r²SCAN_in_10⁻⁶/K": 15.3, "share_of_the_positive_part_of_the_expansion_at_300_K_that_modes_with_a_negative_Grüneisen_parameter_cancel_by_r²SCAN_in_%": 30}, "structure": {"cell": {"a": 5.656}, "sites": [["Cu", "4a", 0, 0, 0], ["Br", "4c", 0.25, 0.25, 0.25]], "relaxed_in": "r²SCAN", "starting_structure": "a measured one from the Crystallography Open Database"}, "notes_on_the_results": {"notes": ["Thermal expansion, quasi-harmonic to first order, in the DFT code with r²SCAN. The phonons are frozen waves at 6 special wavevectors, in supercells of up to 12 atoms, with the crystal pulled and pushed by up to 0.8%. The wavevectors were chosen by the learned potentials PET-OMAD and PET-MAD, which give 9.6 and 12.2 × 10⁻⁶/K for the mean coefficient, on structures that the potentials relaxed and DFT didn't. In our tests such a set typically missed a denser one's mean coefficient by 1%, and one time in ten by 4%.", "At 300 K the mean linear coefficient is 13.5 × 10⁻⁶/K. The mean coefficient is 8.5 at 100 K, 12.6 at 200 K, 13.8 at 400 K, 14.0 at 500 K, 14.1 at 700 K, 14.2 at 1000 K and 14.2 at 1300 K, and averages 14.0 from 300 to 1000 K. The modes and the stiffness are kept as at 0 K, so a real crystal's coefficient usually rises further when hot.", "At 300 K the coefficient is the mean Grüneisen parameter, 1.10, times the heat capacity, 1.77 J/(K cm³), over three times the bulk modulus, 48.4 GPa by Reuss's bound, all at the volume that zero-point motion gives at 0 K. The first two multiply to the thermal pressure coefficient, by which the pressure rises at fixed volume: 1.96 MPa/K. The full quasi-harmonic approximation, which lets the crystal soften as it swells, gives 15.3 × 10⁻⁶/K, and in insulators tends to overshoot. Here the full approximation takes each frequency as a straight line in the strain. In our test on seven cubic crystals, a fifth to a third of its rise over the first-order value came from that simplification.", "The lowest third of the modes, at 39 cm⁻¹ on average and with 64% of their kinetic energy on Cu, have a Grüneisen parameter of −1.36, and add −5.7 × 10⁻⁶/K to the mean coefficient. For the middle third (124 cm⁻¹, 61% on Cu) those are 2.37 and 9.6, and for the highest (160 cm⁻¹, 75% on Br) 2.39 and 9.5. In our test, a finer set of wavevectors typically moved such a parameter by under 0.1, but by up to 0.4, and a frequency by up to 6%.", "Modes with a negative Grüneisen parameter, which stiffen as the crystal swells, take 5.7 × 10⁻⁶/K from the mean coefficient, which is 30% of what the rest adds. They lie at 37 cm⁻¹ on average, with 62% of their kinetic energy on Cu.", "Zero-point motion changes the static crystal's volume by +0.57%, and warming to 300 K by a further +0.78%, which makes 22.92 Å³ per atom. That takes the bulk modulus from the static crystal's 49.6 GPa to 46.7. The heat capacity at 300 K is 24.3 J/(K·mol of atoms) at constant volume, and 24.6 at constant pressure.", "The calculated modes' frequencies follow, in cm⁻¹ at the volume of 0 K, with each one's Grüneisen parameter under an even pressure in brackets. At q = (1/6, 1/6, 1/6), which stands for 7.4% of the zone: 2 × 21 (−1.70), 59 (1.29), 2 × 134 (3.28), 160 (2.12). At L, which stands for 3.7% of the zone: 2 × 32 (−2.68), 106 (1.36), 2 × 145 (3.08), 171 (2.08). At q = (1/2, 1/6, 1/6), which stands for 22.2% of the zone: 36 (−1.88), 39 (−0.74), 91 (1.64), 146 (2.93), 146 (3.06), 163 (2.10). At q = (1/2, 1/2, 1/6), which stands for 22.2% of the zone: 34 (−2.10), 46 (−0.42), 103 (1.57), 145 (3.07), 152 (2.62), 168 (2.24). At q = (5/6, 1/6, 1/6), which stands for 22.2% of the zone: 39 (−2.32), 46 (−0.98), 116 (2.01), 155 (2.06), 157 (2.86), 165 (2.49). At q = (5/6, 1/2, 1/6), which stands for 22.2% of the zone: 42 (−1.52), 49 (−0.21), 114 (1.92), 152 (2.20), 157 (2.67), 169 (2.52). Here q is in the reciprocal axes of the conventional cell.", "In DFT the crystal is stable at the wavevectors that were calculated, near the volume that zero-point motion gives it, and hasn't been tested elsewhere. It is stable throughout the zone in the learned potentials PET-OMAD, PET-MAD and PET-OMat, on structures that the potentials relaxed and DFT didn't. Left out are defects, melting and other changes of phase, and any anharmonicity beyond the modes' shift with strain."], "on_the_method": {"caveats": ["The wavevectors were chosen by the learned potentials PET-OMAD and PET-MAD, which give 9.6 and 12.2 × 10⁻⁶/K for the mean coefficient, on structures that the potentials relaxed and DFT didn't. In our tests such a set typically missed a denser one's mean coefficient by 1%, and one time in ten by 4%.", "For the middle third (124 cm⁻¹, 61% on Cu) those are 2.37 and 9.6, and for the highest (160 cm⁻¹, 75% on Br) 2.39 and 9.5. In our test, a finer set of wavevectors typically moved such a parameter by under 0.1, but by up to 0.4, and a frequency by up to 6%."]}}, "run_times": {"this_calculation": ["The learned potential PET-OMAD, relaxation, and quasi-harmonic phonons in supercells (2-atom unit cell): 22 s on 4 vCPUs (AMD EPYC).", "The learned potential PET-MAD, relaxation, and quasi-harmonic phonons in supercells (2-atom unit cell): 29 s on 4 vCPUs (AMD EPYC).", "The learned potential PET-OMat, relaxation, and quasi-harmonic phonons in supercells (2-atom unit cell): 17 s on 4 vCPUs (AMD EPYC).", "r²SCAN single point, 10 runs: from 2 s (2 atoms, 11×11×11 k-mesh) to 38 s (4 atoms, 648 k-points) on 4 vCPUs (Intel Xeon), summing to 2.9 min.", "r²SCAN single point, 34 runs (12 atoms): from 23 s to 1.8 min (both of those: 216 k-points) on 16 vCPUs (Intel Xeon), summing to 32 min.", "Together these used 8.8 vCPU-hours."]}}